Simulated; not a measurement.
{"formula": "C14H12N2O2", "space_group": "Pc", "property": "spin–orbit splittings at the band edges", "method": {"name": "r²SCAN with spin–orbit coupling", "program": "dft", "known_error": "In our tests on 11 semiconductors with no atom heavier than tellurium, r²SCAN's split-off energies were typically 5% under the measured ones (in Carrier and Wei, arXiv:cond-mat/0403409), while its gaps are usually too narrow, and its spin splittings have had only one test against measurement (Sakano et al., arXiv:1205.3005)."}, "notes": ["The bands, and so the gap, were made self-consistent with spin–orbit coupling, with no atom moved.", "Coordinates of k are in the reciprocal axes of the conventional cell.", "The remaining notes are on the crystal's structure and ground state.", "In a crystal of molecules, the gap in r²SCAN+rVV10 was typically 35 to 45% narrower than by G₀W₀ in our tests."], "values": {"r²SCAN_gap_without_the_coupling_eV": 2.28, "r²SCAN_gap_with_the_coupling_eV": 2.28, "valence_top_at": "zone-boundary point k = (0.5, 0.5, 0)", "conduction_bottom_at": "Γ", "valence_spin_splitting_meV": 0, "valence_spin_splitting_coefficient_α_eV_Å": "under 0.05", "conduction_spin_splitting_meV": 0, "conduction_spin_splitting_coefficient_α_eV_Å": "under 0.05"}, "structure": {"cell": {"a": 7.354, "b": 3.858, "c": 20.517, "beta": 105.45}, "sites": [["C", "2a", 0, 0.0834, 0], ["C", "2a", 0.0406, 0.0217, 0.4403], ["C", "2a", 0.1373, 0.2799, 0.0486], ["C", "2a", 0.2099, 0.357, 0.7138], ["C", "2a", 0.2424, 0.4299, 0.6512], ["C", "2a", 0.3498, 0.1902, 0.7624], ["C", "2a", 0.5151, 0.0964, 0.7462], ["C", "2a", 0.5314, 0.1687, 0.6816], ["C", "2a", 0.5203, 0.3293, 0.4753], ["C", "2a", 0.6971, 0.2108, 0.4634], ["C", "2a", 0.7446, 0.3093, 0.4043], ["C", "2a", 0.8246, 0.009, 0.512], ["C", "2a", 0.9142, 0.2169, 0.3915], ["C", "2a", 0.9658, 0.3303, 0.3288], ["H", "2a", 0.1043, 0.4548, 0.3422], ["H", "2a", 0.0782, 0.438, 0.7232], ["H", "2a", 0.1751, -0.0562, 0.4326], ["H", "2a", 0.2714, 0.3356, 0.0376], ["H", "2a", 0.332, 0.1354, 0.8122], ["H", "2a", 0.4917, 0.2433, 0.5229], ["H", "2a", 0.6274, 0.0361, 0.2824], ["H", "2a", 0.6556, 0.0896, 0.6661], ["H", "2a", 0.6436, 0.5298, 0.8688], ["H", "2a", 0.975, 0.1098, 0.2962], ["H", "2a", 0.8966, 0.2294, 0.095], ["H", "2a", 0.8619, 0.4885, 0.7993], ["O", "2a", 0.4088, 0.4805, 0.9363], ["O", "2a", 0.7826, 0.0906, 0.0682], ["N", "2a", 0.1034, 0.3848, 0.1042], ["N", "2a", 0.3991, 0.3328, 0.6349]], "relaxed_in": "r²SCAN+rVV10", "starting_structure": "a measured one from the Crystallography Open Database"}, "ground_state": {"method": "r²SCAN+rVV10", "program": "dft", "energy_above_hull_meV_per_atom": 219, "magnetic_order": "none"}, "notes_on_the_results": {"notes": ["Without the coupling, neither edge is a threefold level that lies clear of the other bands, so no split-off energy is given.", "Spins at the valence edge: the band's two branches lie within 1 meV of each other. Near the zone-boundary point k = (0.5, 0.5, 0) they have no splitting that is linear in k, or one with a coefficient under 0.05 eV Å.", "Spins at the conduction edge: the band's two branches lie within 1 meV of each other. Near Γ they have no splitting that is linear in k, or one with a coefficient under 0.05 eV Å.", "The remaining notes are on the crystal's structure and ground state.", "Its volume ends 8% smaller and its cell's b ends 10% shorter than in the measured structure from which it began. The calculation leaves out thermal and zero-point expansion."]}, "run_times": {"this_property": ["r²SCAN single point, 2 runs (60 atoms): 5 s (18 k-points) and 12 s (80 k-points) on 16 vCPUs (AMD EPYC).", "r²SCAN single point with band energies, 2 runs (60 atoms, 18 k-points): 13 s (bands at 54 k-points) and 26 s (bands at 36 k-points) on 16 vCPUs.", "r²SCAN+SOC single point with band energies (60 atoms, 18 k-points, with a search for the band edges over many further k-points): 2.3 min on 16 vCPUs (Intel Xeon).", "Together these used 52 vCPU-minutes."]}}